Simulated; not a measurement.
{"formula": "CaB3O5(OH)", "space_group": "Pna2_1", "property": "surface energy and band edges", "of": {"face": "(1 0 0)", "termination": "O, with H at 0.19 Å beneath it as cut"}, "method": {"name": "r²SCAN on a slab, with HSE06 for the band edges that are marked so", "program": "dft", "known_error": "In our tests on ten faces, ionisation energies were on average 0.4 eV off in HSE06 and 0.8 in r²SCAN, and up to 1.1 and 1.7 too low (MgO), and seven faces' affinities 0.3 and 0.4 eV off on average, and up to 0.9 and 1.2; the surface energy is untested."}, "notes": ["The band edges are the crystal's own, and leave out the face's states in the gap.", "The slab is bare and stoichiometric. A learned potential (PET-OMat) chose its cut and starting positions, from which r²SCAN relaxed it, with its middle held. A reconstruction may have been missed.", "The remaining notes are on the crystal's structure and ground state.", "The gap in r²SCAN is typically 20 to 30% too narrow, by our tests."], "caution": "Some of these results are doubtful; see the notes after them.", "structure": {"cell": {"a": 13.479, "b": 6.949, "c": 4.387}, "sites": [["Ca", "4a", 0.0949, 0.205, 0], ["H", "4a", 0.0462, 0.483, 0.4731], ["B", "4a", 0.0716, 0.7128, 0.0333], ["B", "4a", 0.1439, 0.8444, 0.5529], ["B", "4a", 0.2309, 0.5946, 0.8373], ["O", "4a", 0.0319, 0.3463, 0.4561], ["O", "4a", 0.0699, 0.7551, 0.3569], ["O", "4a", 0.0966, 0.8801, 0.848], ["O", "4a", 0.1429, 0.5497, 0.9753], ["O", "4a", 0.1774, 0.0278, 0.4202], ["O", "4a", 0.2325, 0.7216, 0.5982]], "relaxed_in": "r²SCAN", "starting_structure": "a calculated one from the Materials Project", "slab": {"atoms": 88, "thickness_A": 27.0, "surface_cell": {"a": 4.39, "b": 6.95, "gamma": 90.0}}}, "values": {"surface_energy_J_per_m2": 0.91, "ionisation_energy_eV": 7.37, "electron_affinity_eV": 1.08, "ionisation_energy_hse06_eV": 8.23, "electron_affinity_hse06_eV": 0.68, "gap_at_face_eV": 5.33, "filled_surface_states_above_valence_top_eV": 0.96, "tensile_surface_stress_averaged_over_directions_N_per_m": 0.4, "outer_atoms_move_out_from_slab_middle_A": {"O": -0.15}}, "ground_state": {"method": "r²SCAN", "program": "dft", "energy_above_hull_meV_per_atom": 0, "magnetic_order": "none"}, "notes_on_the_results": {"notes": ["The gap is wider than any in our tests, so the band edges may be off by more than in those.", "The cut breaks 6.6 B–O (1.49 Å) and 6.6 Ca–O (2.33 Å) bonds per nm², besides 6.6 Ca–O (3.06 Å) contacts, for the two new faces together."]}, "run_times": {"this_property": ["The learned potential PET-OMat, first guess at the structure, which DFT may not use (44 atoms): 20 s on 4 vCPUs (Intel Xeon).", "The learned potential PET-OMat, screening and relaxations of candidate slabs, 4 runs: from 2.7 min (at most 128 atoms, 1 face) to 15 min (at most 200 atoms, 9 faces) on 16 vCPUs, summing to 29 min.", "r²SCAN relaxation in a fixed cell, 6 runs (cell with vacuum): from 22 s (44 atoms, 12 k-points, 7 steps) to 86 s (132 atoms, 8 k-points, 9 steps) on 16 vCPUs, summing to 5.5 min.", "r²SCAN single point, 8 runs (cell with vacuum): from 12 s (88 atoms, 3 k-points) to 61 s (132 atoms, 10 k-points) on 16 vCPUs (AMD EPYC), summing to 4.0 min.", "r²SCAN single point, 4 runs (44 atoms): from 21 s (30 k-points) to 35 s (40 k-points) on 4 vCPUs, summing to 1.7 min.", "r²SCAN single point with band energies, 3 runs (cell with vacuum): from 72 s (88 atoms, 15 k-points, bands at 26 k-points) to 2.5 min (132 atoms, 10 k-points, bands at 21 k-points) on 16 vCPUs (AMD EPYC), summing to 6.3 min.", "r²SCAN single point with band energies, 2 runs (44 atoms, bands at 1 k-point): 18 s (18 k-points) and 23 s (30 k-points) on 4 vCPUs (AMD EPYC).", "HSE06 single point with band energies (44 atoms, 18 k-points, bands at 1 k-point): 34 s on 16 vCPUs (AMD EPYC).", "HSE06 single point, 3 runs (cell with vacuum): from 32 s (44 atoms, 6 k-points) to 65 s (88 atoms, 3 k-points) on 16 vCPUs (AMD EPYC), summing to 2.4 min.", "Together these used 13 vCPU-hours.", "These runs were for 3 cuts of its faces together."]}}